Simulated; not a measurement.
{"material": "amorphous Sc₁O₁.₂₉N₀.₁₄ on GaN", "family": "amorphous insulators on GaN and silicon carbide", "design": {"channel": "GaN", "host": "Sc", "guest": null, "share": 0.1, "nitrogen": 0.1}, "what": "one periodic stack of amorphous Sc₁O₁.₂₉N₀.₁₄ and GaN(0001), with two interfaces", "formula": "Ga120Sc47H18N127O69", "method": "Quenched from the melt with the learned potential PET-MAD, and partly relaxed in r²SCAN with the channel's inner planes held. The barriers use this stack's line-up, HSE06 edges for the channel, and dielectric-dependent PBE0 edges for the vibrating glass. The channel is two mirrored halves, whose backs are capped with hydrogen and face each other across a gap.", "check_against_measurements": {"summary": "Barriers for holes were compared with 18 photoemission values from three groups, mostly of simple oxides on GaN. A change of insulator within one group's values was 0.63 eV off, against 1.03 eV for predicting no change, but among the metal oxides alone it was hardly better than predicting no change. Barriers for electrons failed the same check (1.6 eV off, no better than no change), and oxynitrides, the interface's own dipole and the other properties are unchecked.", "properties": {"barrier for holes": {"bar": "missed, with an error in a change of 0.63 eV, where 0.5 was allowed and predicting no change gives 1.03", "least_change_taken_as_resolved": "0.65 eV"}}, "failed": {"barrier for electrons": "an error in a change of 1.63 eV, against a bar of 0.50 and 1.60 for predicting no change"}}, "known_limit": "Against 12 measured cases on GaN and SiC, ten of this method's conduction edges were within about 0.8 eV, as often high as low. MgO's was about 3 eV too low, and that of an oxide of Al and Ti 1.5 eV too high. So a change in the barrier for electrons between insulators was no better than predicting none.", "caveats": ["By our own rule, a cell is partly crystallised if its cations' strongest Bragg peak is over half a perfect crystal's. Glassy ones have 0.15 to 0.4 of it, and some lie between.", "The hybrid's gaps of these glasses can miss those of real films by about 2 eV either way. Silica's is 9.9 eV against a measured 8.9 (Afanas'ev and Stesmans, 2000), and MgO's barriers on GaN are 2.3 eV for holes and 0.1 for electrons, against a measured 1.2 and 2.8 (Supardan and colleagues, 2019)."], "quench_ps": 13.8, "partly_crystallised": false, "strongest_bragg_peak_of_the_cations": 0.281, "barriers_ev": {"electrons": 1.267, "holes": 0.635}, "r2scan_gap_at_one_k_point_ev": 2.224, "largest_force_left_ev_angstrom": 0.977, "structure_from_learned_potential": {"lattice_angstrom": [[9.567, 5.524, 0.0], [-9.567, 5.524, 0.0], [0.0, 0.0, 46.713]], "sites_fractional": [["Ga", 0.0, 0.501, 0.6014], ["Ga", 0.1634, 0.8319, 0.6005], ["Ga", 0.9968, 1.0, 0.6017], ["Ga", 0.1653, 0.333, 0.5992], ["Ga", 0.3309, 0.6656, 0.6005], ["Ga", 0.331, 0.1663, 0.5989], ["Ga", 0.4984, 0.4999, 0.6008], ["Ga", 0.6665, 0.8349, 0.5992], ["Ga", 0.4985, 0.0007, 0.599], ["Ga", 0.6673, 0.3357, 0.6004], ["Ga", 0.8314, 0.664, 0.6027], ["Ga", 0.8296, 0.1662, 0.6014], ["N", 0.1659, 0.6666, 0.587], ["N", 0.3306, 0.9981, 0.5864], ["N", 0.1635, 0.1651, 0.5861], ["N", 0.3327, 0.5012, 0.5865], ["N", 0.4977, 0.8325, 0.587], ["N", 0.4996, 0.3342, 0.5872], ["N", 0.6664, 0.6669, 0.5872], ["N", 0.8317, 0.0015, 0.5866], ["N", 0.6645, 0.1674, 0.5866], ["N", 0.8342, 0.501, 0.5869], ["N", 0.9968, 0.8323, 0.5874], ["N", 0.997, 0.3329, 0.5877], ["Ga", 0.1664, 0.6666, 0.5452], ["Ga", 0.3326, 0.9994, 0.5447], ["Ga", 0.1657, 0.1659, 0.5448], ["Ga", 0.3336, 0.5004, 0.5449], ["Ga", 0.4996, 0.8329, 0.5449], ["Ga", 0.5003, 0.3338, 0.5451], ["Ga", 0.6673, 0.6665, 0.5453], ["Ga", 0.8337, 0.0006, 0.5451], ["Ga", 0.6669, 0.1671, 0.545], ["Ga", 0.8338, 0.5007, 0.5453], ["Ga", 0.9992, 0.8331, 0.5456], ["Ga", 0.9992, 0.3333, 0.5454], ["N", 0.0, 0.5, 0.5313], ["N", 0.1667, 0.8333, 0.5313], ["N", 0.0, 0.0, 0.5313], ["N", 0.1667, 0.3333, 0.5313], ["N", 0.3333, 0.6667, 0.5313], ["N", 0.3333, 0.1667, 0.5313], ["N", 0.5, 0.5, 0.5313], ["N", 0.6667, 0.8333, 0.5313], ["N", 0.5, 0.0, 0.5313], ["N", 0.6667, 0.3333, 0.5313], ["N", 0.8333, 0.6667, 0.5313], ["N", 0.8333, 0.1667, 0.5313], ["Ga", 0.0, 0.5, 0.4894], ["Ga", 0.1667, 0.8333, 0.4894], ["Ga", 0.0, 0.0, 0.4894], ["Ga", 0.1667, 0.3333, 0.4894], ["Ga", 0.3333, 0.6667, 0.4894], ["Ga", 0.3333, 0.1667, 0.4894], ["Ga", 0.5, 0.5, 0.4894], ["Ga", 0.6667, 0.8333, 0.4894], ["Ga", 0.5, 0.0, 0.4894], ["Ga", 0.6667, 0.3333, 0.4894], ["Ga", 0.8333, 0.6667, 0.4894], ["Ga", 0.8333, 0.1667, 0.4894], ["N", 0.1667, 0.6667, 0.4757], ["N", 0.3333, 1.0, 0.4757], ["N", 0.1667, 0.1667, 0.4757], ["N", 0.3333, 0.5, 0.4757], ["N", 0.5, 0.8333, 0.4757], ["N", 0.5, 0.3333, 0.4757], ["N", 0.6667, 0.6667, 0.4757], ["N", 0.8333, 1.0, 0.4757], ["N", 0.6667, 0.1667, 0.4757], ["N", 0.8333, 0.5, 0.4757], ["N", 0.0, 0.8333, 0.4757], ["N", 1.0, 0.3333, 0.4757], ["Ga", 0.1667, 0.6667, 0.4338], ["Ga", 0.3333, 1.0, 0.4338], ["Ga", 0.1667, 0.1667, 0.4338], ["Ga", 0.3333, 0.5, 0.4338], ["Ga", 0.5, 0.8333, 0.4338], ["Ga", 0.5, 0.3333, 0.4338], ["Ga", 0.6667, 0.6667, 0.4338], ["Ga", 0.8333, 1.0, 0.4338], ["Ga", 0.6667, 0.1667, 0.4338], ["Ga", 0.8333, 0.5, 0.4338], ["Ga", 0.0, 0.8333, 0.4338], ["Ga", 1.0, 0.3333, 0.4338], ["N", 0.0, 0.5, 0.4201], ["N", 0.1667, 0.8333, 0.4201], ["N", 0.0, 0.0, 0.4201], ["N", 0.1667, 0.3333, 0.4201], ["N", 0.3333, 0.6667, 0.4201], ["N", 0.3333, 0.1667, 0.4201], ["N", 0.5, 0.5, 0.4201], ["N", 0.6667, 0.8333, 0.4201], ["N", 0.5, 0.0, 0.4201], ["N", 0.6667, 0.3333, 0.4201], ["N", 0.8333, 0.6667, 0.4201], ["N", 0.8333, 0.1667, 0.4201], ["Ga", 0.0, 0.5, 0.3782], ["Ga", 0.1667, 0.8333, 0.3782], ["Ga", 0.0, 0.0, 0.3782], ["Ga", 0.1667, 0.3333, 0.3782], ["Ga", 0.3333, 0.6667, 0.3782], ["Ga", 0.3333, 0.1667, 0.3782], ["Ga", 0.5, 0.5, 0.3782], ["Ga", 0.6667, 0.8333, 0.3782], ["Ga", 0.5, 0.0, 0.3782], ["Ga", 0.6667, 0.3333, 0.3782], ["Ga", 0.8333, 0.6667, 0.3782], ["Ga", 0.8333, 0.1667, 0.3782], ["N", 0.1667, 0.6667, 0.3645], ["N", 0.3333, 1.0, 0.3645], ["N", 0.1667, 0.1667, 0.3645], ["N", 0.3333, 0.5, 0.3645], ["N", 0.5, 0.8333, 0.3645], ["N", 0.5, 0.3333, 0.3645], ["N", 0.6667, 0.6667, 0.3645], ["N", 0.8333, 1.0, 0.3645], ["N", 0.6667, 0.1667, 0.3645], ["N", 0.8333, 0.5, 0.3645], ["N", 0.0, 0.8333, 0.3645], ["N", 1.0, 0.3333, 0.3645], ["H", 0.3333, 1.0, 0.3427], ["H", 0.1667, 0.1667, 0.3427], ["H", 0.3333, 0.5, 0.3427], ["H", 0.5, 0.8333, 0.3427], ["H", 0.6667, 0.6667, 0.3427], ["H", 0.6667, 0.1667, 0.3427], ["H", 0.8333, 0.5, 0.3427], ["H", 0.0, 0.8333, 0.3427], ["H", 1.0, 0.3333, 0.3427], ["Ga", 0.0016, 0.4991, 0.0006], ["Ga", 0.1654, 0.8322, 0.0018], ["Ga", 0.0007, 0.9981, 0.9992], ["Ga", 0.1668, 0.3309, 0.9993], ["Ga", 0.3345, 0.663, 0.0008], ["Ga", 0.3366, 0.1659, 0.0016], ["Ga", 0.5028, 0.502, 0.9993], ["Ga", 0.6682, 0.8323, 0.9978], ["Ga", 0.5054, 0.0011, 0.9996], ["Ga", 0.6696, 0.3345, 0.001], ["Ga", 0.8331, 0.666, 0.9999], ["Ga", 0.8377, 0.1673, 0.9983], ["N", 0.1677, 0.6653, 0.014], ["N", 0.3372, 0.9987, 0.0137], ["N", 0.1672, 0.165, 0.0134], ["N", 0.3326, 0.4961, 0.0138], ["N", 0.5026, 0.8325, 0.0132], ["N", 0.5021, 0.3342, 0.0144], ["N", 0.669, 0.6692, 0.0135], ["N", 0.8343, 0.9993, 0.0124], ["N", 0.6708, 0.1668, 0.013], ["N", 0.8361, 0.5019, 0.0141], ["N", 0.9988, 0.8323, 0.0141], ["N", 0.0014, 0.3315, 0.0134], ["Ga", 0.1668, 0.6661, 0.0558], ["Ga", 0.3344, 0.9999, 0.0558], ["Ga", 0.1664, 0.1665, 0.0554], ["Ga", 0.3332, 0.4991, 0.0555], ["Ga", 0.501, 0.8333, 0.0552], ["Ga", 0.5005, 0.3341, 0.0558], ["Ga", 0.667, 0.6674, 0.0552], ["Ga", 0.8332, 0.9997, 0.0548], ["Ga", 0.6676, 0.1667, 0.0553], ["Ga", 0.8339, 0.5007, 0.0557], ["Ga", 0.9993, 0.8332, 0.0557], ["Ga", 0.0001, 0.3327, 0.0554], ["N", 0.0, 0.5, 0.0693], ["N", 0.1667, 0.8333, 0.0693], ["N", 0.0, 0.0, 0.0693], ["N", 0.1667, 0.3333, 0.0693], ["N", 0.3333, 0.6667, 0.0693], ["N", 0.3333, 0.1667, 0.0693], ["N", 0.5, 0.5, 0.0693], ["N", 0.6667, 0.8333, 0.0693], ["N", 0.5, 0.0, 0.0693], ["N", 0.6667, 0.3333, 0.0693], ["N", 0.8333, 0.6667, 0.0693], ["N", 0.8333, 0.1667, 0.0693], ["Ga", 0.0, 0.5, 0.1112], ["Ga", 0.1667, 0.8333, 0.1112], ["Ga", 0.0, 0.0, 0.1112], ["Ga", 0.1667, 0.3333, 0.1112], ["Ga", 0.3333, 0.6667, 0.1112], ["Ga", 0.3333, 0.1667, 0.1112], ["Ga", 0.5, 0.5, 0.1112], ["Ga", 0.6667, 0.8333, 0.1112], ["Ga", 0.5, 0.0, 0.1112], ["Ga", 0.6667, 0.3333, 0.1112], ["Ga", 0.8333, 0.6667, 0.1112], ["Ga", 0.8333, 0.1667, 0.1112], ["N", 0.1667, 0.6667, 0.1249], ["N", 0.3333, 1.0, 0.1249], ["N", 0.1667, 0.1667, 0.1249], ["N", 0.3333, 0.5, 0.1249], ["N", 0.5, 0.8333, 0.1249], ["N", 0.5, 0.3333, 0.1249], ["N", 0.6667, 0.6667, 0.1249], ["N", 0.8333, 1.0, 0.1249], ["N", 0.6667, 0.1667, 0.1249], ["N", 0.8333, 0.5, 0.1249], ["N", 0.0, 0.8333, 0.1249], ["N", 1.0, 0.3333, 0.1249], ["Ga", 0.1667, 0.6667, 0.1668], ["Ga", 0.3333, 1.0, 0.1668], ["Ga", 0.1667, 0.1667, 0.1668], ["Ga", 0.3333, 0.5, 0.1668], ["Ga", 0.5, 0.8333, 0.1668], ["Ga", 0.5, 0.3333, 0.1668], ["Ga", 0.6667, 0.6667, 0.1668], ["Ga", 0.8333, 1.0, 0.1668], ["Ga", 0.6667, 0.1667, 0.1668], ["Ga", 0.8333, 0.5, 0.1668], ["Ga", 0.0, 0.8333, 0.1668], ["Ga", 1.0, 0.3333, 0.1668], ["N", 0.0, 0.5, 0.1805], ["N", 0.1667, 0.8333, 0.1805], ["N", 0.0, 0.0, 0.1805], ["N", 0.1667, 0.3333, 0.1805], ["N", 0.3333, 0.6667, 0.1805], ["N", 0.3333, 0.1667, 0.1805], ["N", 0.5, 0.5, 0.1805], ["N", 0.6667, 0.8333, 0.1805], ["N", 0.5, 0.0, 0.1805], ["N", 0.6667, 0.3333, 0.1805], ["N", 0.8333, 0.6667, 0.1805], ["N", 0.8333, 0.1667, 0.1805], ["Ga", 0.0, 0.5, 0.2224], ["Ga", 0.1667, 0.8333, 0.2224], ["Ga", 0.0, 0.0, 0.2224], ["Ga", 0.1667, 0.3333, 0.2224], ["Ga", 0.3333, 0.6667, 0.2224], ["Ga", 0.3333, 0.1667, 0.2224], ["Ga", 0.5, 0.5, 0.2224], ["Ga", 0.6667, 0.8333, 0.2224], ["Ga", 0.5, 0.0, 0.2224], ["Ga", 0.6667, 0.3333, 0.2224], ["Ga", 0.8333, 0.6667, 0.2224], ["Ga", 0.8333, 0.1667, 0.2224], ["N", 0.1667, 0.6667, 0.2361], ["N", 0.3333, 1.0, 0.2361], ["N", 0.1667, 0.1667, 0.2361], ["N", 0.3333, 0.5, 0.2361], ["N", 0.5, 0.8333, 0.2361], ["N", 0.5, 0.3333, 0.2361], ["N", 0.6667, 0.6667, 0.2361], ["N", 0.8333, 1.0, 0.2361], ["N", 0.6667, 0.1667, 0.2361], ["N", 0.8333, 0.5, 0.2361], ["N", 0.0, 0.8333, 0.2361], ["N", 1.0, 0.3333, 0.2361], ["H", 0.3333, 1.0, 0.2579], ["H", 0.1667, 0.1667, 0.2579], ["H", 0.3333, 0.5, 0.2579], ["H", 0.5, 0.8333, 0.2579], ["H", 0.6667, 0.6667, 0.2579], ["H", 0.6667, 0.1667, 0.2579], ["H", 0.8333, 0.5, 0.2579], ["H", 0.0, 0.8333, 0.2579], ["H", 1.0, 0.3333, 0.2579], ["O", 0.0173, 0.6916, 0.6897], ["Sc", 0.0794, 0.2416, 0.8472], ["O", 0.4744, 0.1409, 0.6912], ["Sc", 0.1656, 0.6542, 0.6693], ["O", 0.8428, 0.1621, 0.9578], ["N", 0.3251, 0.8269, 0.9029], ["Sc", 0.9765, 0.5376, 0.7699], ["Sc", 0.6648, 0.6744, 0.9331], ["O", 0.899, 0.0814, 0.7644], ["Sc", 0.8306, 0.0118, 0.6643], ["Sc", 0.9787, 0.2792, 0.788], ["N", 0.4969, 0.6198, 0.9049], ["Sc", 0.6824, 0.0078, 0.9379], ["Sc", 0.6677, 0.9636, 0.7717], ["N", 0.5089, 0.5142, 0.9594], ["Sc", 0.4929, 0.836, 0.6633], ["O", 0.0901, 0.4361, 0.8481], ["Sc", 0.0095, 0.8261, 0.9371], ["Sc", 0.3416, 0.0246, 0.7826], ["Sc", 0.9437, 0.492, 0.8321], ["N", 0.9892, 0.0051, 0.6421], ["O", 0.119, 0.5122, 0.7919], ["O", 0.5047, 0.6732, 0.6867], ["Sc", 0.84, 0.2187, 0.7208], ["O", 0.0011, 0.3581, 0.7439], ["Sc", 0.4761, 0.7766, 0.8889], ["O", 0.648, 0.9674, 0.8935], ["N", 0.6041, 0.9974, 0.8124], ["O", 0.6592, 0.8385, 0.6402], ["Sc", 0.186, 0.1589, 0.9402], ["O", 0.6881, 0.3411, 0.6399], ["Sc", 0.3485, 0.2024, 0.8379], ["O", 0.163, 0.8298, 0.9622], ["Sc", 0.3169, 0.1719, 0.7139], ["O", 0.9385, 0.1218, 0.8792], ["O", 0.1772, 0.0109, 0.6887], ["O", 0.2875, 0.3181, 0.691], ["O", 0.6357, 1.0, 0.6889], ["O", 0.797, 0.3249, 0.6916], ["O", 0.0103, 0.52, 0.6413], ["O", 0.4738, 0.1989, 0.8037], ["O", 0.3454, 0.6853, 0.8557], ["O", 0.954, 0.8358, 0.8505], ["O", 0.6708, 0.3483, 0.9618], ["O", 0.6608, 0.4786, 0.9103], ["Sc", 0.7625, 0.073, 0.8555], ["Sc", 0.2774, 0.5166, 0.8253], ["Sc", 0.3227, 0.0103, 0.8857], ["O", 0.1909, 0.5085, 0.6904], ["Sc", 0.2845, 0.6784, 0.7688], ["O", 0.1563, 0.3193, 0.9584], ["Sc", 0.1601, 0.6288, 0.8866], ["O", 0.3352, 0.843, 0.6884], ["Sc", 0.1677, 0.1692, 0.6585], ["O", 0.22, 0.2249, 0.7435], ["O", 0.8023, 0.149, 0.6407], ["O", 0.9962, 0.6542, 0.9112], ["O", 0.1612, 0.1169, 0.856], ["O", 0.8226, 0.8336, 0.6879], ["O", 0.1525, 0.9988, 0.9096], ["O", 0.8575, 0.8018, 0.9062], ["Sc", 0.6537, 0.2039, 0.8123], ["Sc", 0.8886, 0.6695, 0.877], ["O", 0.8318, 0.3433, 0.9117], ["O", 0.7326, 0.2311, 0.8516], ["Sc", 0.4597, 0.4323, 0.8838], ["O", 0.4644, 0.84, 0.7468], ["O", 0.9291, 0.1168, 0.7016], ["O", 0.9667, 0.6441, 0.8023], ["O", 0.0274, 0.9185, 0.7433], ["Sc", 0.9925, 0.3429, 0.9347], ["O", 0.344, 0.1743, 0.9618], ["Sc", 0.3277, 0.4898, 0.6638], ["O", 0.1247, 0.6864, 0.7459], ["Sc", 0.4068, 0.8425, 0.8253], ["O", 0.0214, 0.9952, 0.9597], ["O", 0.5127, 0.9882, 0.959], ["O", 0.9819, 0.4762, 0.9613], ["Sc", 0.0975, 0.8258, 0.8245], ["N", 0.4653, 0.2279, 0.875], ["O", 0.8375, 0.6689, 0.9593], ["Sc", 0.3271, 1.0, 0.6612], ["O", 0.6761, 0.8424, 0.957], ["O", 0.3365, 0.5491, 0.7443], ["O", 0.2742, 0.8308, 0.7951], ["O", 0.335, 0.3286, 0.9162], ["O", 0.3023, 0.9541, 0.8452], ["Sc", 0.5077, 0.3472, 0.943], ["O", 0.6946, 0.8181, 0.7477], ["Sc", 0.1299, 0.8378, 0.7229], ["Sc", 0.6576, 0.1781, 0.6638], ["Sc", 0.6841, 0.3275, 0.8822], ["O", 0.1506, 0.2774, 0.8018], ["O", 0.1632, 0.8314, 0.6408], ["O", 0.327, 0.016, 0.7394], ["Sc", 0.5115, 0.7031, 0.729], ["O", 0.3288, 0.6669, 0.6413], ["O", 0.6647, 0.1114, 0.7461], ["Sc", 0.3246, 0.8255, 0.9457], ["O", 0.3512, 0.3983, 0.8463], ["O", 0.1609, 0.482, 0.9117], ["O", 0.3164, 0.1499, 0.6384], ["O", 0.4989, 0.5176, 0.6403], ["N", 0.8237, 0.6551, 0.6435], ["O", 0.1747, 0.0143, 0.799], ["Sc", 0.0962, 0.1025, 0.7739], ["O", 0.9026, 0.1529, 0.8239], ["O", 0.4038, 0.6823, 0.8017], ["O", 0.3296, 0.6604, 0.9611], ["O", 0.8388, 0.3547, 0.7952], ["O", 0.7833, 0.4902, 0.8554], ["O", 0.1854, 0.3367, 0.6384], ["Sc", 0.8358, 0.4944, 0.9381], ["Sc", 0.8753, 0.9375, 0.727], ["Sc", 0.9861, 0.8294, 0.6623], ["O", 0.4916, 0.9991, 0.6395], ["Sc", 0.3344, 0.5062, 0.9361], ["O", 0.0609, 0.671, 0.8551], ["Sc", 0.999, 0.9792, 0.8807], ["Sc", 0.8483, 0.4946, 0.6633], ["Sc", 0.6633, 0.6772, 0.6602], ["Sc", 0.4919, 0.0009, 0.7192], ["Sc", 0.1875, 0.3853, 0.7241]]}, "structure_after_r2scan": {"lattice_angstrom": [[9.567, 5.524, 0.0], [-9.567, 5.524, 0.0], [0.0, 0.0, 46.713]], "sites_fractional": [["Ga", 0.0007, 0.5026, 0.6013], ["Ga", 0.1637, 0.8334, 0.6005], ["Ga", 0.9972, 0.0019, 0.6019], ["Ga", 0.1659, 0.3346, 0.5997], ["Ga", 0.3307, 0.6667, 0.6005], ["Ga", 0.3309, 0.1679, 0.5992], ["Ga", 0.4982, 0.5011, 0.6007], ["Ga", 0.6667, 0.8367, 0.5988], ["Ga", 0.4982, 0.0026, 0.5988], ["Ga", 0.6677, 0.3377, 0.6], ["Ga", 0.8322, 0.6657, 0.6024], ["Ga", 0.8301, 0.1682, 0.6012], ["N", 0.1663, 0.6683, 0.587], ["N", 0.3305, 0.9999, 0.5864], ["N", 0.1641, 0.1673, 0.5863], ["N", 0.3327, 0.5025, 0.5866], ["N", 0.4976, 0.8341, 0.587], ["N", 0.4994, 0.3354, 0.5871], ["N", 0.6664, 0.6684, 0.5871], ["N", 0.8321, 0.0034, 0.5866], ["N", 0.6648, 0.169, 0.5865], ["N", 0.8351, 0.5025, 0.5867], ["N", 0.9977, 0.8343, 0.5874], ["N", 0.9979, 0.3347, 0.5877], ["Ga", 0.1664, 0.6668, 0.5452], ["Ga", 0.3325, 0.9996, 0.5448], ["Ga", 0.1657, 0.1663, 0.545], ["Ga", 0.3335, 0.5004, 0.545], ["Ga", 0.4995, 0.8331, 0.5449], ["Ga", 0.5002, 0.3338, 0.5452], ["Ga", 0.6673, 0.6667, 0.5453], ["Ga", 0.834, 0.0009, 0.5451], ["Ga", 0.667, 0.1673, 0.545], ["Ga", 0.8341, 0.501, 0.5453], ["Ga", 0.9993, 0.8334, 0.5457], ["Ga", 0.9995, 0.3336, 0.5455], ["N", 0.0, 0.5, 0.5313], ["N", 0.1667, 0.8333, 0.5313], ["N", 0.0, 0.0, 0.5313], ["N", 0.1667, 0.3333, 0.5313], ["N", 0.3333, 0.6667, 0.5313], ["N", 0.3333, 0.1667, 0.5313], ["N", 0.5, 0.5, 0.5313], ["N", 0.6667, 0.8333, 0.5313], ["N", 0.5, 0.0, 0.5313], ["N", 0.6667, 0.3333, 0.5313], ["N", 0.8333, 0.6667, 0.5313], ["N", 0.8333, 0.1667, 0.5313], ["Ga", 0.0, 0.5, 0.4894], ["Ga", 0.1667, 0.8333, 0.4894], ["Ga", 0.0, 0.0, 0.4894], ["Ga", 0.1667, 0.3333, 0.4894], ["Ga", 0.3333, 0.6667, 0.4894], ["Ga", 0.3333, 0.1667, 0.4894], ["Ga", 0.5, 0.5, 0.4894], ["Ga", 0.6667, 0.8333, 0.4894], ["Ga", 0.5, 0.0, 0.4894], ["Ga", 0.6667, 0.3333, 0.4894], ["Ga", 0.8333, 0.6667, 0.4894], ["Ga", 0.8333, 0.1667, 0.4894], ["N", 0.1667, 0.6667, 0.4757], ["N", 0.3333, 1.0, 0.4757], ["N", 0.1667, 0.1667, 0.4757], ["N", 0.3333, 0.5, 0.4757], ["N", 0.5, 0.8333, 0.4757], ["N", 0.5, 0.3333, 0.4757], ["N", 0.6667, 0.6667, 0.4757], ["N", 0.8333, 1.0, 0.4757], ["N", 0.6667, 0.1667, 0.4757], ["N", 0.8333, 0.5, 0.4757], ["N", 0.0, 0.8333, 0.4757], ["N", 1.0, 0.3333, 0.4757], ["Ga", 0.1667, 0.6667, 0.4338], ["Ga", 0.3333, 1.0, 0.4338], ["Ga", 0.1667, 0.1667, 0.4338], ["Ga", 0.3333, 0.5, 0.4338], ["Ga", 0.5, 0.8333, 0.4338], ["Ga", 0.5, 0.3333, 0.4338], ["Ga", 0.6667, 0.6667, 0.4338], ["Ga", 0.8333, 1.0, 0.4338], ["Ga", 0.6667, 0.1667, 0.4338], ["Ga", 0.8333, 0.5, 0.4338], ["Ga", 0.0, 0.8333, 0.4338], ["Ga", 1.0, 0.3333, 0.4338], ["N", 0.0, 0.5, 0.4201], ["N", 0.1667, 0.8333, 0.4201], ["N", 0.0, 0.0, 0.4201], ["N", 0.1667, 0.3333, 0.4201], ["N", 0.3333, 0.6667, 0.4201], ["N", 0.3333, 0.1667, 0.4201], ["N", 0.5, 0.5, 0.4201], ["N", 0.6667, 0.8333, 0.4201], ["N", 0.5, 0.0, 0.4201], ["N", 0.6667, 0.3333, 0.4201], ["N", 0.8333, 0.6667, 0.4201], ["N", 0.8333, 0.1667, 0.4201], ["Ga", 0.0, 0.5, 0.3782], ["Ga", 0.1667, 0.8333, 0.3782], ["Ga", 0.0, 0.0, 0.3782], ["Ga", 0.1667, 0.3333, 0.3782], ["Ga", 0.3333, 0.6667, 0.3782], ["Ga", 0.3333, 0.1667, 0.3782], ["Ga", 0.5, 0.5, 0.3782], ["Ga", 0.6667, 0.8333, 0.3782], ["Ga", 0.5, 0.0, 0.3782], ["Ga", 0.6667, 0.3333, 0.3782], ["Ga", 0.8333, 0.6667, 0.3782], ["Ga", 0.8333, 0.1667, 0.3782], ["N", 0.1667, 0.6667, 0.3645], ["N", 0.3333, 1.0, 0.3645], ["N", 0.1667, 0.1667, 0.3645], ["N", 0.3333, 0.5, 0.3645], ["N", 0.5, 0.8333, 0.3645], ["N", 0.5, 0.3333, 0.3645], ["N", 0.6667, 0.6667, 0.3645], ["N", 0.8333, 1.0, 0.3645], ["N", 0.6667, 0.1667, 0.3645], ["N", 0.8333, 0.5, 0.3645], ["N", 0.0, 0.8333, 0.3645], ["N", 1.0, 0.3333, 0.3645], ["H", 0.3333, 1.0, 0.3427], ["H", 0.1667, 0.1667, 0.3427], ["H", 0.3333, 0.5, 0.3427], ["H", 0.5, 0.8333, 0.3427], ["H", 0.6667, 0.6667, 0.3427], ["H", 0.6667, 0.1667, 0.3427], ["H", 0.8333, 0.5, 0.3427], ["H", 0.0, 0.8333, 0.3427], ["H", 1.0, 0.3333, 0.3427], ["Ga", 0.9995, 0.4963, 0.9994], ["Ga", 0.1633, 0.8307, 0.0013], ["Ga", 0.9994, 0.9972, 0.9989], ["Ga", 0.1663, 0.3306, 0.999], ["Ga", 0.3332, 0.662, 0.0006], ["Ga", 0.3323, 0.1644, 0.9998], ["Ga", 0.5009, 0.5, 0.9982], ["Ga", 0.6674, 0.8297, 0.9989], ["Ga", 0.5046, 0.0001, 0.0007], ["Ga", 0.6668, 0.3322, 0.0], ["Ga", 0.8321, 0.6638, 0.9994], ["Ga", 0.8374, 0.1669, 0.9993], ["N", 0.1654, 0.6635, 0.0135], ["N", 0.3351, 0.9984, 0.0132], ["N", 0.1654, 0.1643, 0.0132], ["N", 0.3322, 0.4957, 0.0135], ["N", 0.5014, 0.8305, 0.0136], ["N", 0.4994, 0.3315, 0.0135], ["N", 0.6677, 0.6656, 0.0134], ["N", 0.8334, 0.998, 0.0129], ["N", 0.6702, 0.167, 0.0133], ["N", 0.8344, 0.4993, 0.0134], ["N", 0.9973, 0.8308, 0.0137], ["N", 0.0017, 0.3318, 0.0135], ["Ga", 0.1663, 0.6657, 0.0554], ["Ga", 0.3339, 0.0003, 0.0554], ["Ga", 0.1664, 0.1666, 0.0551], ["Ga", 0.3332, 0.4989, 0.0552], ["Ga", 0.5006, 0.8328, 0.0554], ["Ga", 0.4999, 0.3335, 0.0552], ["Ga", 0.6668, 0.6666, 0.0551], ["Ga", 0.8333, 0.9996, 0.0549], ["Ga", 0.6676, 0.1671, 0.0554], ["Ga", 0.8337, 0.5003, 0.0553], ["Ga", 0.999, 0.833, 0.0555], ["Ga", 0.0005, 0.3332, 0.0553], ["N", 0.0, 0.5, 0.0693], ["N", 0.1667, 0.8333, 0.0693], ["N", 0.0, 0.0, 0.0693], ["N", 0.1667, 0.3333, 0.0693], ["N", 0.3333, 0.6667, 0.0693], ["N", 0.3333, 0.1667, 0.0693], ["N", 0.5, 0.5, 0.0693], ["N", 0.6667, 0.8333, 0.0693], ["N", 0.5, 0.0, 0.0693], ["N", 0.6667, 0.3333, 0.0693], ["N", 0.8333, 0.6667, 0.0693], ["N", 0.8333, 0.1667, 0.0693], ["Ga", 0.0, 0.5, 0.1112], ["Ga", 0.1667, 0.8333, 0.1112], ["Ga", 0.0, 0.0, 0.1112], ["Ga", 0.1667, 0.3333, 0.1112], ["Ga", 0.3333, 0.6667, 0.1112], ["Ga", 0.3333, 0.1667, 0.1112], ["Ga", 0.5, 0.5, 0.1112], ["Ga", 0.6667, 0.8333, 0.1112], ["Ga", 0.5, 0.0, 0.1112], ["Ga", 0.6667, 0.3333, 0.1112], ["Ga", 0.8333, 0.6667, 0.1112], ["Ga", 0.8333, 0.1667, 0.1112], ["N", 0.1667, 0.6667, 0.1249], ["N", 0.3333, 1.0, 0.1249], ["N", 0.1667, 0.1667, 0.1249], ["N", 0.3333, 0.5, 0.1249], ["N", 0.5, 0.8333, 0.1249], ["N", 0.5, 0.3333, 0.1249], ["N", 0.6667, 0.6667, 0.1249], ["N", 0.8333, 1.0, 0.1249], ["N", 0.6667, 0.1667, 0.1249], ["N", 0.8333, 0.5, 0.1249], ["N", 0.0, 0.8333, 0.1249], ["N", 1.0, 0.3333, 0.1249], ["Ga", 0.1667, 0.6667, 0.1668], ["Ga", 0.3333, 1.0, 0.1668], ["Ga", 0.1667, 0.1667, 0.1668], ["Ga", 0.3333, 0.5, 0.1668], ["Ga", 0.5, 0.8333, 0.1668], ["Ga", 0.5, 0.3333, 0.1668], ["Ga", 0.6667, 0.6667, 0.1668], ["Ga", 0.8333, 1.0, 0.1668], ["Ga", 0.6667, 0.1667, 0.1668], ["Ga", 0.8333, 0.5, 0.1668], ["Ga", 0.0, 0.8333, 0.1668], ["Ga", 1.0, 0.3333, 0.1668], ["N", 0.0, 0.5, 0.1805], ["N", 0.1667, 0.8333, 0.1805], ["N", 0.0, 0.0, 0.1805], ["N", 0.1667, 0.3333, 0.1805], ["N", 0.3333, 0.6667, 0.1805], ["N", 0.3333, 0.1667, 0.1805], ["N", 0.5, 0.5, 0.1805], ["N", 0.6667, 0.8333, 0.1805], ["N", 0.5, 0.0, 0.1805], ["N", 0.6667, 0.3333, 0.1805], ["N", 0.8333, 0.6667, 0.1805], ["N", 0.8333, 0.1667, 0.1805], ["Ga", 0.0, 0.5, 0.2224], ["Ga", 0.1667, 0.8333, 0.2224], ["Ga", 0.0, 0.0, 0.2224], ["Ga", 0.1667, 0.3333, 0.2224], ["Ga", 0.3333, 0.6667, 0.2224], ["Ga", 0.3333, 0.1667, 0.2224], ["Ga", 0.5, 0.5, 0.2224], ["Ga", 0.6667, 0.8333, 0.2224], ["Ga", 0.5, 0.0, 0.2224], ["Ga", 0.6667, 0.3333, 0.2224], ["Ga", 0.8333, 0.6667, 0.2224], ["Ga", 0.8333, 0.1667, 0.2224], ["N", 0.1667, 0.6667, 0.2361], ["N", 0.3333, 1.0, 0.2361], ["N", 0.1667, 0.1667, 0.2361], ["N", 0.3333, 0.5, 0.2361], ["N", 0.5, 0.8333, 0.2361], ["N", 0.5, 0.3333, 0.2361], ["N", 0.6667, 0.6667, 0.2361], ["N", 0.8333, 1.0, 0.2361], ["N", 0.6667, 0.1667, 0.2361], ["N", 0.8333, 0.5, 0.2361], ["N", 0.0, 0.8333, 0.2361], ["N", 1.0, 0.3333, 0.2361], ["H", 0.3333, 1.0, 0.2579], ["H", 0.1667, 0.1667, 0.2579], ["H", 0.3333, 0.5, 0.2579], ["H", 0.5, 0.8333, 0.2579], ["H", 0.6667, 0.6667, 0.2579], ["H", 0.6667, 0.1667, 0.2579], ["H", 0.8333, 0.5, 0.2579], ["H", 0.0, 0.8333, 0.2579], ["H", 1.0, 0.3333, 0.2579], ["O", 0.0199, 0.6936, 0.6898], ["Sc", 0.1194, 0.2715, 0.863], ["O", 0.473, 0.1428, 0.6908], ["Sc", 0.1674, 0.6551, 0.6694], ["O", 0.8436, 0.1608, 0.9594], ["N", 0.3339, 0.8252, 0.9043], ["Sc", 0.9929, 0.5074, 0.769], ["Sc", 0.664, 0.6711, 0.9325], ["O", 0.8965, 0.0815, 0.7763], ["Sc", 0.828, 0.0135, 0.6636], ["Sc", 0.9734, 0.2425, 0.8059], ["N", 0.4995, 0.6257, 0.9042], ["Sc", 0.6846, 0.0021, 0.9411], ["Sc", 0.6691, 0.9775, 0.7697], ["N", 0.5039, 0.5091, 0.9583], ["Sc", 0.4926, 0.838, 0.6625], ["O", 0.0709, 0.4083, 0.8433], ["Sc", 0.009, 0.8273, 0.9363], ["Sc", 0.3668, 0.0268, 0.7833], ["Sc", 0.9349, 0.4891, 0.832], ["N", 0.9895, 0.0066, 0.6422], ["O", 0.1452, 0.5056, 0.7904], ["O", 0.5075, 0.6772, 0.6857], ["Sc", 0.8463, 0.2269, 0.7179], ["O", 0.0054, 0.3643, 0.7402], ["Sc", 0.4846, 0.7866, 0.8878], ["O", 0.6711, 0.9751, 0.8972], ["N", 0.5571, 0.0181, 0.801], ["O", 0.6602, 0.8416, 0.6395], ["Sc", 0.1658, 0.1579, 0.9367], ["O", 0.6882, 0.3453, 0.6392], ["Sc", 0.3052, 0.2094, 0.8257], ["O", 0.1594, 0.8276, 0.9617], ["Sc", 0.3125, 0.1687, 0.7147], ["O", 0.0005, 0.1729, 0.9007], ["O", 0.1755, 0.0116, 0.6889], ["O", 0.2892, 0.3195, 0.6915], ["O", 0.6369, 0.0026, 0.6869], ["O", 0.7941, 0.3296, 0.6902], ["O", 0.0118, 0.5216, 0.6411], ["O", 0.4676, 0.2199, 0.8025], ["O", 0.3399, 0.6863, 0.8559], ["O", 0.965, 0.8393, 0.8498], ["O", 0.6639, 0.3436, 0.9606], ["O", 0.6644, 0.479, 0.9102], ["Sc", 0.8155, 0.1534, 0.8785], ["Sc", 0.2767, 0.5279, 0.8249], ["Sc", 0.3037, 0.0417, 0.8797], ["O", 0.1968, 0.514, 0.6907], ["Sc", 0.298, 0.6832, 0.7685], ["O", 0.1565, 0.3239, 0.9583], ["Sc", 0.1671, 0.6445, 0.8882], ["O", 0.3363, 0.8458, 0.688], ["Sc", 0.1678, 0.1716, 0.6591], ["O", 0.21, 0.2191, 0.7436], ["O", 0.8032, 0.1528, 0.6404], ["O", 0.9909, 0.6487, 0.9109], ["O", 0.1741, 0.1178, 0.8597], ["O", 0.821, 0.8288, 0.6871], ["O", 0.135, 0.9927, 0.9085], ["O", 0.8537, 0.8016, 0.9045], ["Sc", 0.6433, 0.2165, 0.8137], ["Sc", 0.8902, 0.672, 0.8761], ["O", 0.8256, 0.3111, 0.9077], ["O", 0.7267, 0.2259, 0.8522], ["Sc", 0.4592, 0.4311, 0.8822], ["O", 0.4669, 0.8427, 0.7449], ["O", 0.9276, 0.1107, 0.7017], ["O", 0.9732, 0.6266, 0.8011], ["O", 0.0263, 0.912, 0.7437], ["Sc", 0.9965, 0.3304, 0.9332], ["O", 0.33, 0.1755, 0.9599], ["Sc", 0.3296, 0.4912, 0.6642], ["O", 0.1292, 0.6773, 0.7463], ["Sc", 0.4068, 0.8496, 0.8247], ["O", 0.0178, 0.9932, 0.9596], ["O", 0.5157, 0.9874, 0.9607], ["O", 0.976, 0.4666, 0.9601], ["Sc", 0.1021, 0.8161, 0.8223], ["N", 0.468, 0.2424, 0.8744], ["O", 0.8371, 0.6622, 0.9587], ["Sc", 0.326, 0.0022, 0.6612], ["O", 0.6774, 0.8345, 0.9585], ["O", 0.3502, 0.5526, 0.7442], ["O", 0.2671, 0.8222, 0.7952], ["O", 0.3269, 0.3304, 0.9136], ["O", 0.2985, 0.9412, 0.8447], ["Sc", 0.4983, 0.3401, 0.9412], ["O", 0.7022, 0.832, 0.7463], ["Sc", 0.1336, 0.83, 0.7243], ["Sc", 0.6549, 0.1815, 0.6628], ["Sc", 0.676, 0.333, 0.8805], ["O", 0.1577, 0.2469, 0.8056], ["O", 0.1634, 0.8333, 0.6407], ["O", 0.3308, 0.0158, 0.74], ["Sc", 0.5191, 0.7086, 0.7279], ["O", 0.3286, 0.6683, 0.641], ["O", 0.6745, 0.1162, 0.7419], ["Sc", 0.3281, 0.8301, 0.9463], ["O", 0.3321, 0.4002, 0.8479], ["O", 0.1584, 0.4772, 0.9085], ["O", 0.3148, 0.1516, 0.6385], ["O", 0.499, 0.519, 0.6399], ["N", 0.8264, 0.6585, 0.643], ["O", 0.1892, 0.0197, 0.7996], ["Sc", 0.0896, 0.0869, 0.7735], ["O", 0.9253, 0.129, 0.8453], ["O", 0.4175, 0.6941, 0.8025], ["O", 0.3267, 0.6595, 0.961], ["O", 0.848, 0.3361, 0.7981], ["O", 0.7765, 0.4951, 0.8538], ["O", 0.186, 0.3388, 0.6387], ["Sc", 0.8341, 0.4897, 0.9377], ["Sc", 0.8774, 0.9297, 0.7244], ["Sc", 0.989, 0.8312, 0.6624], ["O", 0.4899, 0.002, 0.6391], ["Sc", 0.3337, 0.5107, 0.9347], ["O", 0.0591, 0.6642, 0.8551], ["Sc", 0.9808, 0.9773, 0.8785], ["Sc", 0.8498, 0.4974, 0.6627], ["Sc", 0.6638, 0.6793, 0.659], ["Sc", 0.4943, 0.0039, 0.7178], ["Sc", 0.1924, 0.3891, 0.725]]}, "definitions": "The barrier for holes is the channel's valence edge less the insulator's, and that for electrons is the insulator's conduction edge less the channel's. By our own rule, the glass's valence edge passes over one filled level for every 20 anions, which in oxides usually puts it 0.2 to 0.7 eV under the highest, and with nitrogen can put it further. Its conduction edge passes over up to as many empty levels that are spread over fewer than ten atoms.", "run_times": ["r²SCAN and HSE06 on the channel's crystal (4 atoms): 11 s on 16 vCPUs (Intel Xeon).", "melt, quench and vibrations of the glass with PET-MAD, 6 runs (107 atoms): 2,250 to 2,379 s each on 4 vCPUs (AMD EPYC).", "r²SCAN relaxation of the glass in the DFT code, 6 runs (107 atoms): 133 to 619 s each on 16 vCPUs (AMD EPYC, Intel Xeon).", "levels of the glass in the DFT code, once with HSE06 and twice with dielectric-dependent PBE0, 6 runs (107 atoms): 190 to 621 s each on 16 vCPUs (AMD EPYC, Intel Xeon).", "melt and quench of the insulator on the channel with PET-MAD, 10 runs (291 atoms): 1,000 to 2,315 s each on 16 vCPUs (AMD EPYC, Intel Xeon).", "r²SCAN relaxation of the stack in the DFT code, 10 runs (381 atoms): 334 to 837 s each on 16 vCPUs (AMD EPYC, Intel Xeon)."]}